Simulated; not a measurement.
{"formula": "WS2", "space_group": "P6_3/mmc", "property": "point defect", "of": {"defect": "Ga on W's site"}, "method": {"name": "HSE06 supercell at one k-point, with the atoms relaxed from where r²SCAN+rVV10 left them after a search in PBEsol, and corrected for its size, with r²SCAN+rVV10's changes of energy in a larger supercell of 114 atoms", "program": "VASP 6.6.1, with our DFT code for the band gap and the permittivities, and pydefect 0.10.1 for the correction", "known_error": "This sort of defect wasn't checked systematically, but donors' levels deeper than 0.1 eV were 0.3 eV from measured ones on average, and anion vacancies' 0.5 eV; those tests had no larger supercell and no relaxation in the hybrid. This method failed a later check on impurities of many sorts, though it would have passed without the cases in Ge. It missed 11 of 52 measured levels, and we allowed at most a fifth. With each missed one put at a band edge, it was off by 17% of the gap on average, and a guess of mid-gap by 24%. That leaves out 54 more, which it hadn't settled or hadn't been run for. Of the 33 in hosts other than Ge it missed 2, and was off by 9%, against that guess's 24%."}, "notes": ["Charges from +1 to −1 were calculated, in a supercell of 54 atoms whose images lie 9.5 Å apart. There, at one mean-value k-point, away from Γ, VASP relaxed eleven defect structures with PBEsol, and then, with r²SCAN+rVV10, the best at each charge that the defect held. A relaxation stops, often at its first step in the second functional, once it is predicted to gain under 4 meV more in the first or 8 meV in the second, and that gain is counted. One that runs out of steps may have up to 50 meV left. The size correction (after Kumagai and Oba) uses a static permittivity of 5.4 to 13.3 by axis.", "No charge more negative than −1 was calculated, though it may reach one, so a level may be missing. This Ga has three valence electrons fewer than the W that it replaces, so the defect could take electrons as far as a charge of −3, and may well have further acceptor levels. Only the nearest neighbours are listed, so longer bonds may be left out.", "The remaining notes are on the crystal's structure and ground state.", "The gap in r²SCAN+rVV10 is typically 20 to 30% too narrow, by our tests."], "caution": "Some of these results are doubtful; see the notes after them.", "values": {"host_band_gap_eV": 1.59, "stable_charges": [0, -1], "further_charges_may_be_stable": true, "transition_levels": [{"charges": "0/-1", "above_valence_band_eV": 0.5, "below_conduction_band_eV": 1.09}], "capture_of_a_carrier": {"charge_before": 0, "captures": "electron", "zero_phonon_line_eV": 1.09, "relaxation_energy_eV": 0.06, "mean_phonon_energy_meV": null, "huang_rhys_factor": null, "classical_barrier_to_nonradiative_capture_eV": null, "emission_peak_if_radiative_eV": 1.03, "emission_width_at_300_K_eV": 0.13}}, "structure": {"cell": {"a": 3.17, "c": 12.492}, "sites": [["W", "2c", "1/3", "2/3", 0.25], ["S", "4f", "1/3", "2/3", 0.6249]], "relaxed_in": "r²SCAN+rVV10", "starting_structure": "a measured one from the Crystallography Open Database"}, "ground_state": {"method": "r²SCAN+rVV10", "program": "our DFT code", "energy_above_hull_meV_per_atom": 0, "magnetic_order": "none"}, "notes_on_the_results": {"notes": ["VASP then relaxed the perfect cell and three of the defect's structures in HSE06, on the same lattice but without dispersion forces. The perfect cell's atoms moved by up to 0.02 Å, which gained 0.13 eV, and the defect's structures were given the same moves beforehand. The valence-band top is the perfect cell's highest level, moved by r²SCAN's step from its k-point to the true top. The gap of 1.59 eV is HSE06's by our DFT code on r²SCAN's structure, plus the 0.01 eV by which relaxing widened it at the cell's k-point. These values leave out spin–orbit coupling, which narrows the ground state's gap by 0.05 eV.", "With r²SCAN+rVV10, VASP also relaxed the states that are stable or nearly so in a larger supercell, of 114 atoms whose images lie 13.8 Å apart, and corrected them likewise. That changed their energies by +0.18 eV at +1, +0.06 eV at 0 and +0.12 eV at −1. HSE06 wasn't run in that cell, and its energies at those charges are given the same changes.", "As the Fermi level rises through the gap, the defect's charge goes from 0 to −1. (0/−1) lies 0.50 eV above the valence-band top and 1.09 eV below the conduction-band bottom. No positive state was found to be stable in the gap (though the crossing (+1/0) lies only 0.49 eV inside the valence band).", "Counting from the valence-band top, the study from r²SCAN+rVV10's energies, in HSE06's gap of 1.58 eV on r²SCAN's structure, has (0/−1) at 0.50 eV.", "At a charge of −1, it has 6 S at 2.41 to 2.46 Å, where W had 6 S at 2.40 Å. At a charge of 0, with one unpaired electron and 73% of the atoms' spin on four W, it has 6 S at 2.44 Å, where W had 6 S at 2.40 Å.", "The defect's own relaxation in HSE06 gained 0.02 eV at +1, 0.00 eV at 0 and 0.01 eV at −1.", "At a charge of 0 the defect can capture an electron from the conduction-band bottom, which frees 1.09 eV. The atoms then move, by 1.2 amu^½ Å in mass-weighted distance, and give 0.06 eV to phonons, so the emission peaks at 1.03 eV. They relax too little within the cell for the phonons' energy to be told from noise, but by a classical estimate the band is 0.13 eV wide at half its height at 300 K. As it came, that energy is 30 meV, for a Huang–Rhys factor of 2.1, which is only for information. The two states' parabolas cross 4.3 eV up, which is the classical barrier to capture without light. Any error in HSE06's gap passes into these energies. With so little relaxation the barrier can't be told from noise either. In our one test, HSE06 put the emission of C in GaN 0.6 eV too low.", "Not every starting structure settled in the search for a distortion that traps a hole at a charge of −1, so a lower state at a charge of 0 may have been missed.", "In r²SCAN another spin lay about as low at a charge of −1. The hybrid wasn't run with that spin, so such a charge may be more stable than it seems here.", "The functionals r²SCAN+rVV10 and HSE06 agree that this defect can turn negative (an acceptor level), and that it is stable at a charge of 0 and −1. A level counts here however deep it is, and needn't dope the crystal. Further charges may be stable in each. The one level that can be compared is (0/−1): r²SCAN+rVV10 and HSE06 put it 32% and 31% of the way up their gaps, and differ by 1% of the gap. These results aren't independent: the hybrid starts from r²SCAN+rVV10's structures and spins and tries no other charge, and r²SCAN+rVV10 takes HSE06's band edges. The defect wasn't calculated in DD-RSH-CAM.", "Across a series of dopants on W's site in this crystal, r²SCAN+rVV10, HSE06 and DD-RSH-CAM agree on the trend of the levels that all three give as values. Among 7 dopants, 22 pairs of those levels have the same charges and lie at least 5% of the gap apart in some functional, and all three put 22 of these pairs in the same order. That leaves out any level that one of them doesn't settle, on which they may agree less. On whether a dopant can turn positive, negative, both or neither anywhere in the gap, they agree for 7 of the 7 whose stable charges all three give."]}, "run_times": {"this_property": ["Our DFT code, r²SCAN single point, 2 runs (6 atoms): 5 s (98 k-points) and 5 s (432 k-points) on 4 vCPUs (AMD EPYC).", "Our DFT code, r²SCAN single point with band energies, 4 runs (6 atoms): from 4 s (98 k-points, bands at 7 k-points) to 5 s (98 k-points, bands at 21 k-points) on 4 vCPUs (AMD EPYC), summing to 18 s.", "Our DFT code, HSE06 single point with band energies (6 atoms, 243 k-points, bands at 4 k-points): 33 s on 16 vCPUs (AMD EPYC).", "Our DFT code, r²SCAN DFPT Γ-point phonons, permittivity and Born charges with their ground state (6 atoms, 243 k-points, further k-points of its own for the field's response): 18 s on 16 vCPUs (AMD EPYC).", "pydefect, finite-size charge corrections, 21 runs: 2 to 3 s each on 4 vCPUs (AMD EPYC), summing to 46 s.", "Its runs, timed or not, include those on the perfect crystal, and the semilocal search for the defect's structures."]}}